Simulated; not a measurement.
{"formula": "FeRh2Pt", "space_group": "P4/mmm", "property": "relaxed structure and formation energy", "method": {"name": "r²SCAN", "program": "dft", "known_error": "On magnetic metals in our tests, it missed measured formation enthalpies by 0.08 eV per atom and volumes by 2% on average. Its competing phases and elements may have used one too. Put on one zero, their energies agreed within 0.13 meV per atom in nine of ten, but about one magnetic run in fifty ended in another state."}, "notes": ["A learned potential took the relaxation's first steps, and DFT finished it. No distortion of lower symmetry was looked for, except any that an order of spins or orbitals brings, so the crystal may be unstable against one.", "The values with spin–orbit coupling rest on a further run, with no atom moved and the spins started along c. All the others leave it out.", "The hull is built from a list of measured and predicted phases of these elements, in the same method. Most of those were relaxed by a learned potential and then loosely by DFT, which in a few left the potential's cell as it was.", "In our tests the cohesive energies of 22 transition metals missed by 0.4 eV per atom on average, and a compound carries its elements' errors in proportion.", "The states at the Fermi level are averaged over about 0.1 eV.", "The formation energy is relative to ferromagnetic bcc Fe, fcc Rh and fcc Pt.", "Our list of phases has no other structure of this formula, so none was compared.", "r²SCAN puts the magnetic metals Cr, Fe and Co too low in energy beside many of their compounds, so one that has been made can seem unstable, most of all where that element is among its competing phases. In our tests, the formation energies of CoSb, Co₂P, Zr₂Co, HfCo₂, FeGe, FeSi and Cr₃Si lay about 0.1 to 0.2 eV per atom above measured ones, but those of Pt's alloys with Cr or Fe (CrPt₃, FePt, FePt₃ and Fe₃Pt) lay about as far below.", "r²SCAN can give a metal moments that are too large, or that the real one lacks, and can choose the wrong order."], "structure": {"cell": {"a": 3.827, "c": 3.786}, "sites": [["Fe", "1a", 0, 0, 0], ["Rh", "2e", 0, 0.5, 0.5], ["Pt", "1c", 0.5, 0.5, 0]], "relaxed_in": "r²SCAN", "before_relaxation": {"source": "a calculated one from the Alexandria database", "space_group": "P4/mmm", "cell": {"a": 3.848, "c": 3.825}, "sites": [["Fe", "1a", 0, 0, 0], ["Rh", "2e", 0, 0.5, 0.5], ["Pt", "1c", 0.5, 0.5, 0]]}}, "values": {"formation_energy_eV_per_atom": -0.21, "energy_above_hull_meV_per_atom": 0, "cohesive_energy_eV_per_atom": 5.52, "band_gap_eV": 0.0, "states_at_fermi_level_per_eV_per_atom": 0.59, "unenhanced_sommerfeld_coefficient_mJ_per_K2_per_mol_of_atoms": 1.38, "density_g_per_cm3": 13.68, "volume_Å3_per_atom": 13.86, "magnetic_order": "ferromagnetic", "kind_of_order_is_decided_in_this_method": true, "net_moment_μB_per_formula_unit": 4.26, "formation_energy_with_spin_orbit_eV_per_atom": -0.208, "band_gap_with_spin_orbit_eV": 0.0, "states_at_fermi_level_with_spin_orbit_per_eV_per_atom": 0.59, "dimensions_of_bonding": 3, "is_polar": false, "nearest_neighbours_Å": {"Fe–Rh": 2.69, "Rh–Pt": 2.69}, "neighbours": {"Fe": "8 Rh at 2.69 Å and 4 Pt at 2.71 Å [cuboctahedron]", "Rh": "4 Fe at 2.69 Å, 4 Pt at 2.69 Å and 4 Rh at 2.71 Å [cuboctahedron]", "Pt": "8 Rh at 2.69 Å and 4 Fe at 2.71 Å [cuboctahedron]"}, "shortest_distances_of_other_pairs_Å": {"Fe–Fe": 3.79, "Pt–Pt": 3.79}, "lowest_mixture_of_other_formulas": [{"formula": "Fe2Rh3Pt3", "space_group": "Pmmm", "share_of_atoms": 0.667, "formation_energy_eV_per_atom": -0.242, "structure_is_from": "Alexandria"}, {"formula": "FeRh7", "space_group": "Fm-3m", "share_of_atoms": 0.222, "formation_energy_eV_per_atom": -0.065, "structure_is_from": "Alexandria"}, {"formula": "FeRh", "space_group": "Pm-3m", "share_of_atoms": 0.111, "formation_energy_eV_per_atom": -0.235, "structure_is_from": "the Materials Project"}], "energy_above_that_mixture_meV_per_atom": -8}, "notes_on_the_results": {"notes": ["The relaxed crystal is itself among the listed phases, one from OQMD."]}, "run_times": {"relaxation_and_ground_state": ["The learned potential PET-OMat, first guess at the structure, which DFT may not use (4 atoms): 8 s on 4 vCPUs (Intel Xeon).", "r²SCAN single point, 9 runs: from 6 s (4 atoms, 768 k-points, light settings) to 25 s (8 atoms, 784 k-points, spin-polarised) on 4 vCPUs (AMD EPYC), summing to 2.0 min.", "r²SCAN single point (16 atoms, 192 k-points, spin-polarised, light settings): 17 s on 16 vCPUs (AMD EPYC).", "r²SCAN relaxation (4 atoms, 640 k-points, spin-polarised, 4 steps): 13 s on 4 vCPUs (AMD EPYC).", "r²SCAN relaxation, 2 runs (spin-polarised, 5 steps): 12 s (8 atoms, 350 k-points) and 23 s (4 atoms, 3,718 k-points) on 16 vCPUs (AMD EPYC).", "r²SCAN single point (4 atoms, 768 k-points, spin-polarised, light settings): 18 s on 4 vCPUs (AMD EPYC).", "r²SCAN single point with band energies (4 atoms, 3,718 k-points, bands at 322 k-points, spin-polarised): 12 s on 16 vCPUs (AMD EPYC).", "r²SCAN single point with density of states (4 atoms, 2,662 k-points, spin-polarised): 25 s on 4 vCPUs (AMD EPYC).", "r²SCAN+SOC single point with density of states (4 atoms, 2,662 k-points): 82 s on 16 vCPUs (AMD EPYC).", "Together these used 51 vCPU-minutes."]}}